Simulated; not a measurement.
{"formula": "Li2MgIr", "space_group": "P-43m", "property": "Mössbauer parameters", "of": {"nucleus": "193Ir"}, "method": {"name": "r²SCAN", "program": "dft", "known_error": "These runs use's own PAW data, which differ from the ground state's."}, "notes": ["Spin–orbit coupling is left out, which can move the gradients at and beside Ir. In our tests it moved some heavy elements' by next to nothing, and Bi's in Bi₂Se₃ by over half."], "structure": {"cell": {"a": 6.151}, "sites": [["Li", "1a", 0, 0, 0], ["Li", "3d", 0.5, 0, 0], ["Li", "4e", 0.2308, 0.2308, 0.2308], ["Mg", "1b", 0.5, 0.5, 0.5], ["Mg", "3c", 0, 0.5, 0.5], ["Ir", "4e", 0.7526, 0.7526, 0.7526]], "relaxed_in": "r²SCAN", "starting_structure": "a calculated one from the Materials Project"}, "values": {"sites": {"Ir": {"isomer_shift_mm_per_s": 0.95, "quadrupole_splitting_mm_per_s": 0.1, "Vzz_1e21_V_per_m2": 0.64, "asymmetry": 0, "Vzz_axis": "along ⟨111⟩ (along its bonds to Li and Mg)"}}}, "ground_state": {"method": "r²SCAN", "program": "dft", "energy_above_hull_meV_per_atom": 122, "magnetic_order": "none"}, "notes_on_the_results": {"notes": ["The parameters are for atoms at rest. Velocities are for the γ ray of 73 keV. The splitting has the sign of eQVzz, for the ground level's tabulated quadrupole moment Q of +751 mb (Stone, IAEA, INDC(NDS)-0833, 2021).", "By Löwdin's projections in the DFT code, Ir's d orbitals hold 8.85 electrons, and dxy + dx²−y² − (dxz + dyz)/2 − dz² is +0.01, with z along the axis of Vzz. These counts move charge from anions to cations, so they compare only between sites with like neighbours, and to about 0.03 electron. A positive imbalance makes Vzz more positive, but uneven p orbitals, which aren't counted, often outweigh it.", "The isomer shift is against Ir metal, from the density at the nucleus by a straight line that is fitted to the measured shifts of 7 sites. So few sites make the known error itself unsure, and five of them are complex ions, which we calculated in salts of our own choice."]}, "run_times": {"this_property": ["r²SCAN single point with electric field gradients (16 atoms, 864 k-points): 41 s on 4 vCPUs (Intel Xeon).", "r²SCAN single point with electric field gradients on a coarser k-mesh as a check (16 atoms, 500 k-points): 12 s on 4 vCPUs (Intel Xeon).", "r²SCAN single point (16 atoms, 500 k-points): 18 s on 4 vCPUs (AMD EPYC).", "Together these used 4.7 vCPU-minutes."]}}